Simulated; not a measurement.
{"formula": "AlSb2S4Cl", "space_group": "C2/m", "property": "orbital make-up of the electronic states", "method": {"name": "r²SCAN+rVV10, with Löwdin's projections of the states", "program": "our DFT code", "known_error": "In our tests on 61 crystals, our DFT code and VASP agreed within 0.05 eV on a centre and 1 point on a share nine times in ten, but another choice of orbitals often changes a share by 10 to 60% of itself, and typically moves a centre by 0.1 eV, or by 0.3 for an early metal's d and 0.7 for a metal's p."}, "notes": ["Our DFT code projects the states on free atoms' orbitals, made orthogonal by Löwdin's method, and our own script averages over energy, so counts and shares are approximate.", "A shell's centre is the mean energy of the middle 80% of its filled states, over all its element's atoms, and its marks are the means around their 10% and 90% points. Its count includes its share of the bonds, so a formally empty shell has one too.", "Energies are from the valence-band top, and states are counted down to −17 eV. A shell may have gaps between its marks, so its centre is a mean and needn't be a level. Weight in a distant band can pull a mark far out, and the centre too.", "The shares of the highest filled and the lowest empty state are means over any states that are degenerate with them. Those within 0.3 eV can differ, since a flatter band nearby can outweigh that state.", "The rest of the states lies in shells that aren't named, such as most elements' outer s, or in no orbital, as between the atoms.", "These states are calculated without spin–orbit coupling, which would split Sb 5p.", "The remaining notes are on the crystal's structure and ground state.", "The gap in r²SCAN+rVV10 is typically 20 to 30% too narrow, by our tests."], "values": {"filled_shells": {"Al 3p": {"electrons_per_atom": 1.6, "centre_eV": null, "lower_mark_eV": null, "upper_mark_eV": -2.1}, "Sb 5s": {"electrons_per_atom": 1.9, "centre_eV": -8.05, "lower_mark_eV": -13.3, "upper_mark_eV": -1.2}, "Sb 5p": {"electrons_per_atom": 2.4, "centre_eV": null, "lower_mark_eV": null, "upper_mark_eV": -1.5}, "S 3p": {"electrons_per_atom": 4.6, "centre_eV": -2.72, "lower_mark_eV": -6.1, "upper_mark_eV": -0.8}, "Cl 3p": {"electrons_per_atom": 5.5, "centre_eV": -3.29, "lower_mark_eV": -5.1, "upper_mark_eV": -1.6}}, "shares_within_0.3_eV_of_the_valence_band_top_percent": {"S 3p": 74, "Sb 5s": 15, "Sb 5p": 6, "Cl 3p": 1, "Al 3p": 1, "the rest": 3}, "shares_within_0.3_eV_of_the_conduction_band_bottom_percent": {"Sb 5p": 55, "S 3p": 26, "Al 3p": 1, "Cl 3p": 1, "Sb 5s": 1, "the rest": 16}, "shares_of_the_highest_filled_state_percent": {"S 3p": 78, "Sb 5s": 15, "Sb 5p": 4, "the rest": 2}, "shares_of_the_lowest_empty_state_percent": {"Sb 5p": 60, "S 3p": 18, "Sb 5s": 2, "Cl 3p": 1, "Al 3p": 1, "the rest": 18}}, "structure": {"cell": {"a": 19.857, "b": 3.713, "c": 11.397, "beta": 120.03}, "sites": [["Al", "4i", 0.1698, 0, 0.4436], ["Sb", "4i", 0.2032, 0, 0.098], ["Sb", "4i", 0.46, 0, 0.2359], ["S", "4i", 0.0487, 0, 0.2366], ["S", "4i", 0.1791, 0, 0.862], ["S", "4i", 0.2891, 0, 0.6424], ["S", "4i", 0.4061, 0, 0.9871], ["Cl", "4i", 0.3787, 0, 0.4653]], "relaxed_in": "r²SCAN+rVV10", "starting_structure": "a calculated one from the Open Quantum Materials Database"}, "ground_state": {"method": "r²SCAN+rVV10", "program": "our DFT code", "energy_above_hull_meV_per_atom": 23, "magnetic_order": "none"}, "notes_on_the_results": {"notes": ["Part of Al 3p lies far down, among the s bands, which pull its lower mark down to −14.8 eV, and can pull its centre too, which comes out at −7.38 eV, so neither is given as a value.", "Part of Sb 5p lies far down, among the s bands, which pull its lower mark down to −12.4 eV, and can pull its centre too, which comes out at −4.44 eV, so neither is given as a value."]}, "run_times": {"this_property": ["Our DFT code, r²SCAN+rVV10 single point with density of states (16 atoms, 7×7×7 k-mesh, 16×16×16 k-mesh for the density of states): 6.3 min on 16 vCPUs (Intel Xeon)."]}}